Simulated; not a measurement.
{"formula": "Mg2NiI6", "space_group": "P-31m", "property": "relaxed structure and formation energy", "method": {"name": "r²SCAN+U+rVV10 (U = 2.4 eV on Ni)", "program": "our DFT code", "known_error": "On oxides and halides with a U in our tests, it missed measured formation enthalpies by 0.03 eV per atom and volumes by 2% on average. Its competing phases and elements may have used any of our builds. Put on one zero, their energies agreed within 0.13 meV per atom in nine of ten, but about one magnetic run in fifty ended in another state."}, "notes": ["A learned potential took the relaxation's first steps, and DFT finished it. No distortion of lower symmetry was looked for, except any that an order of spins or orbitals brings, so the crystal may be unstable against one.", "The values with spin–orbit coupling rest on a further run, with no atom moved and the spins started along c. All the others leave it out. In our tests on six compounds, our DFT code and VASP differed by 0.01 eV per atom on average in the coupling's effect on the formation energy.", "The hull is built from a list of measured and predicted phases of these elements, in the same method. Most of those were relaxed by a learned potential and then loosely by DFT, which in a few left the potential's cell as it was.", "The energies of the metals with a U, and of O₂, F₂ and Cl₂, each have a shift that is fitted to measured formation enthalpies.", "The formation energy is relative to hcp Mg, Ni's fitted energy and solid I₂.", "Our list of phases has no other structure of this formula, so none was compared.", "Its gap is called direct or indirect in the zone of the magnetic cell, which is twice as large as the crystal's primitive cell and folds its bands.", "In our tests on five chlorides and bromides, the gap in r²SCAN with a U was up to 1.5 eV too narrow.", "With spin–orbit coupling a gap in r²SCAN+U+rVV10 is usually too narrow, so it needn't be nearer the real one than the gap without.", "r²SCAN+U+rVV10 can choose the wrong magnetic order, or give one to a crystal that really has none."], "caution": "Some of these results are doubtful; see the notes after them.", "values": {"formation_energy_eV_per_atom": -0.898, "energy_above_hull_meV_per_atom": 12, "band_gap_eV": 2.11, "gap_is_direct": false, "least_direct_gap_eV": 2.14, "density_g_per_cm3": 4.86, "volume_Å3_per_atom": 32.96, "magnetic_order": "antiferromagnetic", "kind_of_order_is_decided_in_this_method": true, "net_moment_μB_per_formula_unit": 0.0, "formation_energy_with_spin_orbit_eV_per_atom": -0.88, "band_gap_with_spin_orbit_eV": 1.8, "dimensions_of_bonding": 2, "is_polar": false, "nearest_neighbours_Å": {"Ni–I": 2.8, "Mg–I": 2.9}, "neighbours": {"Mg": "6 I at 2.90 Å [MgI₆ octahedron]", "Ni": "6 I at 2.80 Å [NiI₆ octahedron]", "I": "1 Ni at 2.80 Å and 2 Mg at 2.90 Å"}, "lowest_mixture_of_other_formulas": [{"formula": "MgI2", "space_group": "P-3m1", "share_of_atoms": 0.667, "formation_energy_eV_per_atom": -1.223, "structure_is_from": "the Materials Project"}, {"formula": "NiI2", "space_group": "R-3m", "share_of_atoms": 0.333, "formation_energy_eV_per_atom": -0.283, "structure_is_from": "the Materials Project"}], "energy_above_that_mixture_meV_per_atom": 12}, "structure": {"cell": {"a": 7.081, "c": 6.83}, "sites": [["Mg", "2c", "1/3", "2/3", 0], ["Ni", "1a", 0, 0, 0], ["I", "6k", 0.321, 0, 0.2384]], "relaxed_in": "r²SCAN+U+rVV10 (U = 2.4 eV on Ni)", "before_relaxation": {"source": "a calculated one from the Alexandria database", "space_group": "P-31m", "cell": {"a": 7.141, "c": 7.607}, "sites": [["Mg", "2c", "1/3", "2/3", 0], ["Ni", "1a", 0, 0, 0], ["I", "6k", 0.3169, 0, 0.213]]}}, "notes_on_the_results": {"notes": ["Through its 6 I, Mg shares edges with 3 Mg and 3 Ni. Through its 6 I, Ni shares edges with 6 Mg.", "The strongest bonds, judged by their lengths, form layers, and the shortest contact between those is I–I at 4.24 Å.", "Occupations of the d shells' natural orbitals, out of 1 for each spin, with U = 2.4 eV on Ni: Ni, majority 1.00 × 5 and minority 1.00 × 3, 0.24 × 2.", "Its band edges weren't searched for again with spin–orbit coupling, so its gap with that may be too wide."]}, "run_times": {"relaxation_and_ground_state": ["The learned potential PET-OMat, first guess at the structure, which DFT may not use (9 atoms): 8 s on 4 vCPUs (AMD EPYC).", "Our DFT code, r²SCAN+U+rVV10 single point, 8 runs: from 4 s (9 atoms, 3×3×3 k-mesh, light settings) to 21 s (18 atoms, 12 k-points, spin-polarised, light settings) on 4 vCPUs, summing to 99 s.", "Our DFT code, r²SCAN+U+rVV10 single point, 3 runs (18 atoms, 32 k-points, spin-polarised, light settings): 5 to 16 s each on 16 vCPUs, summing to 37 s.", "Our DFT code, r²SCAN+U+rVV10 relaxation, 4 runs (spin-polarised): from 12 s (9 atoms, 4×4×4 k-mesh, 4 steps) to 23 s (18 atoms, 75 k-points, 2 steps) on 16 vCPUs (Intel Xeon), summing to 66 s.", "Our DFT code, r²SCAN+U+rVV10 single point with band energies, 4 runs (18 atoms, spin-polarised): from 6 s (12 k-points, bands at 9 k-points) to 40 s (75 k-points, bands at 30 k-points) on 16 vCPUs, summing to 91 s.", "Our DFT code, r²SCAN+U+rVV10+SOC single point with band energies (18 atoms, 12 k-points, bands at 9 k-points): 48 s on 16 vCPUs (Intel Xeon).", "Together these used 72 vCPU-minutes."]}}